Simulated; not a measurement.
{"formula": "La4CoBiSb", "space_group": "Cmcm", "property": "orbital make-up of the electronic states", "method": {"name": "r²SCAN+rVV10, with Löwdin's projections of the states", "program": "our DFT code", "known_error": "In our tests on 61 crystals, our DFT code and VASP agreed within 0.05 eV on a centre and 1 point on a share nine times in ten, but another choice of orbitals often changes a share by 10 to 60% of itself, and typically moves a centre by 0.1 eV, or by 0.3 for an early metal's d and 0.7 for a metal's p."}, "notes": ["Our DFT code projects the states on free atoms' orbitals, made orthogonal by Löwdin's method, and our own script averages over energy, so counts and shares are approximate.", "A shell's centre is the mean energy of the middle 80% of its filled states, over all its element's atoms, and its marks are the means around their 10% and 90% points. Its count includes its share of the bonds, so a formally empty shell has one too.", "Energies are from the Fermi level, and states are counted down to −12 eV, or −17 for La 5d, Bi 6s, Bi 6p, Sb 5s and Sb 5p. A shell may have gaps between its marks, so its centre is a mean and needn't be a level. Weight in a distant band can pull a mark far out, and the centre too.", "Densities of states are of both spins, and are converged to about 5%, except beside narrow peaks and in dips. Those at the Fermi level are averaged over about 0.1 eV, so beside a steep edge they take in its tail.", "The rest of the states lies in shells that aren't named, such as most elements' outer s, or in no orbital, as between the atoms. Most metals' empty p shells aren't projected on, so their neighbours' counts and shares take in part of that weight.", "The d shell of La is wide enough to take in part of the neighbours' states, so its weight in the filled states and at the Fermi level can be too high.", "The f shell of La is empty in the free atom, so its count is mixed in from other states, and its weight in the filled states and at the Fermi level depends much on the projection.", "These states are calculated without spin–orbit coupling, which would split Bi 6p and Sb 5p.", "The remaining notes are on the crystal's structure and ground state.", "r²SCAN puts the magnetic metals Cr, Fe and Co too low in energy beside many of their compounds, so one that has been made can seem unstable, most of all where that element is among its competing phases."], "structure": {"cell": {"a": 7.011, "b": 17.761, "c": 7.013}, "sites": [["La", "4c", 0, 0.0781, 0.25], ["La", "4c", 0, 0.4197, 0.25], ["La", "8d", 0.25, 0.25, 0], ["Co", "4c", 0, 0.2497, 0.25], ["Bi", "4c", 0, 0.6071, 0.25], ["Sb", "4c", 0, 0.8914, 0.25]], "relaxed_in": "r²SCAN+rVV10", "starting_structure": "a calculated one from the Alexandria database"}, "values": {"filled_shells": {"La 5d": {"electrons_per_atom": 2.2, "centre_eV": -2.16, "lower_mark_eV": null, "upper_mark_eV": -0.3}, "La 4f": {"electrons_per_atom": 0.2, "centre_eV": -1.64, "lower_mark_eV": -2.9, "upper_mark_eV": -0.3}, "Co 3d": {"electrons_per_atom": 7.9, "centre_eV": -2.3, "lower_mark_eV": -3.1, "upper_mark_eV": -1.4}, "Bi 6s": {"electrons_per_atom": 1.6, "centre_eV": -10.91, "lower_mark_eV": -11.1, "upper_mark_eV": -10.8}, "Bi 6p": {"electrons_per_atom": 3.7, "centre_eV": -2.46, "lower_mark_eV": -3.4, "upper_mark_eV": -1.7}, "Sb 5s": {"electrons_per_atom": 1.5, "centre_eV": -9.27, "lower_mark_eV": -9.4, "upper_mark_eV": -9.1}, "Sb 5p": {"electrons_per_atom": 3.8, "centre_eV": -2.52, "lower_mark_eV": -3.4, "upper_mark_eV": -1.7}}, "states_at_the_fermi_level_per_eV_per_atom": 0.73, "mean_states_per_eV_per_atom_in_ranges_from_the_fermi_level": {"−1.5 to 0 eV": 0.4, "−0.3 to 0 eV": 0.58, "0 to 0.3 eV": 0.82, "0 to 1.5 eV": 1.54}, "shares_at_the_fermi_level_percent": {"La 5d": 75, "La 4f": 7, "Co 3d": 5, "Bi 6p": 2, "Sb 5p": 2, "the rest": 9}, "states_at_the_fermi_level_per_eV_per_atom_of_its_element": {"La 5d": 0.95, "La 4f": 0.092, "Co 3d": 0.24, "Bi 6s": 0.006, "Bi 6p": 0.1, "Sb 5s": 0.006, "Sb 5p": 0.099}}, "ground_state": {"method": "r²SCAN+rVV10", "program": "our DFT code", "energy_above_hull_meV_per_atom": 33, "magnetic_order": "none"}, "notes_on_the_results": {"notes": ["Part of La 5d lies far down, among the s bands, which pull its lower mark down to −5.0 eV, so that isn't given as a value.", "Within 1.5 eV of the Fermi level the density of states, per eV and atom and averaged over about 0.1 eV, is highest (7.03) at the upper end of that range. Within 1.5 eV of the Fermi level it is lowest (0.22) at −1.10 eV."]}, "run_times": {"this_property": ["Our DFT code, r²SCAN+rVV10 single point with density of states (14 atoms, 180 k-points, 10×10×10 k-mesh for the density of states): 96 s on 16 vCPUs (AMD EPYC)."]}}